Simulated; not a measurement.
{"material": "amorphous HfO₂", "defect": "Li in place of Hf", "method": "These results are calculated by density functional theory, in the hybrid HSE06 unless a key names another functional. The film is modelled by 6 periodic cells, with no surface, which were chosen from 12 for a low energy and a wide gap. First the learned potential PET-MAD-S 1.6 quenched them from the melt at about 70 K/ps, with springs to keep hot anions from pairing. r²SCAN then aged each by keeping whichever of over 100 local disturbances lowered it, and r²SCAN+rVV10 relaxed it to zero stress. Plain r²SCAN then relaxed its atoms once more. Each site is a random Hf atom of a cell. The film only relaxes about the defect, and isn't melted or annealed with it, so an impurity that was there during growth may be bonded otherwise. Our plane-wave PAW DFT code relaxed each charge at fixed volume and spin, first in r²SCAN (500 eV) from distorted starts and from the neighbouring charges' structures, and then in HSE06 (450 eV) from the best of those, at Γ. Spin–orbit coupling and zero-point motion are left out. Charged cells have Kumagai and Oba's correction, and vertical levels that of Gake et al., both in our own code, with the film's dielectric constants from perturbation theory in r²SCAN, at Γ in one to three of its cells.", "known_error": "In our tests, mostly on vacancies, H and main-group guests in oxides and nitrides, a site's thermodynamic level in HSE06 moved by 0.05 eV in VASP at the same structures (root mean square), by 0.2 in a cell four times as large, and by 0.2 with 60% more starts, which moved a mean of six sites by 0.1. Most hardly moved, and a few by 1 eV or more. Those starts moved HSE06's vertical levels by 0.4 eV, and formation energies in both HSE06 and r²SCAN by 0.2, apart from two sites in Si₃N₄. Where we compared them, HSE06's gaps of such cells lay from about 1.5 eV under measured ones (SiO₂ and AlN) to about 1 over (Nb₂O₅), so whether a level near an edge is in a real film's gap isn't settled.", "check_against_measurements": "In HSE06, eleven vertical levels in amorphous oxides were 0.9 eV from measured absorption, photoemission and detrapping energies (root mean square), which misses our bar of 0.6, though an absorption also has the attraction that these leave out. The error in a change was 1.2 eV, against 2.1 for predicting none. HSE06's thermodynamic levels in two silicate glasses failed against redox potentials in melts: under 80% of pairs were in order, and changes were worse than predicting none. A melt compensates each charge and these cells don't, and the errors follow the defect's charge, by about 1 eV for each unit.", "definitions": "A level is the Fermi level at which two relaxed charges are equal in energy, whatever barrier lies between them. A vertical level keeps the atoms of its first charge, and has no attraction between electron and hole. Each method's edges are its own highest filled and lowest empty levels of the same cell with nothing added. They can be tail states, and they and the film's own traps can lie on the miscoordinated atoms that a fast quench leaves. U is the level at which a charge gains an electron less that at which it loses one. It is given only at sites where every carrier is on or beside the defect, and the spin on the Li changes in both steps with no bond between anions made or broken, so its mean needn't be the difference of the mean levels. A carrier counts as spread if under about half of it lies in a sphere of 15 atoms' volume. So small a cell can't hold a shallow, hydrogen-like state. A state with no unpaired electron is spin-restricted. Each method has its own state of each charge, which is the lowest that it found, except that one with a spread carrier has to be 0.7 eV lower to count, and one with a carrier trapped elsewhere 0.5 eV. Charges that weren't tried can be lower, as the film itself can trap further carriers. A bond is any contact within 0.45 Å of the covalent radii's sum that no third atom bridges at over 80°. Formation energies have the Fermi level at the method's own valence edge, and exchange atoms with bcc Li and hcp Hf. They leave out what the glass itself gained, where undoing the defect shows a gain. If the Li held all the change, its formal valence would be the charge plus 4. An atom's spin or share is that in its Voronoi cell.", "charges_tried": ["−1", "−2", "−3"], "site": "6 of 6", "place_angstrom": [6.18, 10.42, 6.59], "bonds_of_the_Hf_that_was_there_in_r2scan": "O at 2.00, O at 2.01, O at 2.02, O at 2.15, O at 2.19, O at 2.29 Å", "the_host_cells_atoms_by_number_of_bonds_in_r2scan": {"Hf": {"5": 1, "6": 12, "7": 19, "8": 4}, "O": {"2": 3, "3": 42, "4": 25, "5": 2}}, "structure_before_relaxing_made_from_the_r2scan_host": {"lattice_angstrom": [[11.318, 0.218, -0.187], [0.216, 10.967, -0.018], [-0.187, -0.018, 10.689]], "positions_angstrom": {"Hf1": [10.1, 7.27, 6.88], "Hf2": [10.08, 7.34, -0.16], "Hf3": [4.22, 4.71, 1.27], "Hf4": [3.18, 8.56, 7.41], "Hf5": [4.3, 5.72, 5.97], "Hf6": [0.74, 1.91, 9.26], "Hf7": [3.31, 7.65, 10.53], "Hf8": [9.92, 6.94, 3.65], "Hf9": [4.31, 1.42, 3.61], "Hf10": [8.03, 4.73, 6.18], "Hf11": [7.99, 10.23, 10.1], "Hf12": [1.18, 5.61, 9.34], "Hf13": [7.8, 1.91, 4.42], "Hf14": [5.63, 3.45, 8.88], "Hf15": [8.94, 9.8, 5.06], "Hf16": [10.22, 3.78, 3.94], "Hf17": [-0.33, 9.79, 8.67], "Hf18": [8.78, 4.35, 9.51], "Hf19": [6.71, 10.39, 2.45], "Hf20": [6.57, 7.14, 8.35], "Hf21": [2.04, 3.28, 3.38], "Hf22": [1.45, 6.5, 2.17], "Hf23": [1.15, 5.49, 5.66], "Hf24": [7.9, 4.55, 2.11], "Hf25": [3.75, 8.6, 3.21], "Hf26": [6.62, 7.55, 4.53], "Hf27": [10.22, 2.08, 1.03], "Hf28": [1.9, 0.21, 1.03], "Hf29": [3.78, 1.9, 6.77], "Hf30": [4.54, -0.04, 9.56], "Hf31": [0.54, 1.5, 5.99], "Hf32": [6.94, 7.34, 1.05], "Hf33": [1.08, 9.06, 5.13], "Hf34": [10.05, 9.96, 1.89], "Hf35": [8.76, 1.84, 7.6], "O36": [9.69, 5.17, 2.56], "O37": [3.11, 9.21, 5.15], "O38": [9.78, 5.43, 5.28], "O39": [1.72, 8.12, 3.36], "O40": [7.88, 0.41, 6.14], "O41": [3.01, 9.28, 1.21], "O42": [3.91, 9.16, 9.28], "O43": [-0.02, 0.03, 1.91], "O44": [1.46, 3.71, 9.03], "O45": [4.67, 6.93, 7.61], "O46": [5.22, 1.12, 5.49], "O47": [6.82, 5.11, 8.75], "O48": [8.09, 9.11, 1.48], "O49": [5.84, 8.35, 2.53], "O50": [0.67, 3.43, 5.29], "O51": [7.43, 2.56, 8.99], "O52": [6.85, 9.63, 4.55], "O53": [2.89, 4.73, 4.82], "O54": [10.83, 1.2, 7.48], "O55": [6.56, 8.44, 6.69], "O56": [8.64, 3.49, 0.59], "O57": [6.64, 10.46, 8.54], "O58": [4.18, 3.32, 2.84], "O59": [8.41, 6.46, 7.53], "O60": [6.31, 1.42, 3.07], "O61": [10.65, 7.96, 8.67], "O62": [4.65, 7.15, 4.48], "O63": [10.56, 7.67, 1.81], "O64": [8.84, 0.55, 0.82], "O65": [4.28, 10.51, 7.26], "O66": [7.81, 4.04, 4.18], "O67": [8.43, 6.07, 0.42], "O68": [6.09, 5.48, 1.71], "O69": [6.28, 10.68, 0.41], "O70": [13.85, 1.58, 2.38], "O71": [8.97, 2.56, 2.78], "O72": [8.68, 7.77, 5.19], "O73": [9.27, 3.87, 7.57], "O74": [4.69, 10.48, 3.01], "O75": [0.48, 5.53, 3.71], "O76": [0.31, 5.68, 7.47], "O77": [3.1, 5.57, 10.33], "O78": [8.67, 10.98, 3.39], "O79": [-0.68, 5.29, -0.74], "O80": [1.95, 1.55, 7.47], "O81": [4.43, 3.86, 7.11], "O82": [10.03, 2.55, 9.59], "O83": [2.17, 4.61, 1.87], "O84": [4.95, 3.51, 10.67], "O85": [4.87, 1.65, 8.45], "O86": [10.4, 9.15, 3.78], "O87": [9.76, 2.22, 5.3], "O88": [2.78, 1.97, 4.98], "O89": [3.51, 6.84, 1.9], "O90": [2.57, 6.8, 6.28], "O91": [0.65, 10.94, 4.84], "O92": [10.21, 9.42, -0.15], "O93": [1.0, 6.91, 0.3], "O94": [5.38, 7.29, 10.3], "O95": [8.98, 0.03, 8.69], "O96": [7.32, 2.83, 6.29], "O97": [11.37, 7.46, 5.24], "O98": [12.01, 2.19, 11.05], "O99": [2.2, 7.41, 8.86], "O100": [10.13, 9.39, 6.61], "O101": [0.15, 2.76, 2.81], "O102": [7.8, 8.15, 9.74], "O103": [3.03, 0.9, 10.38], "O104": [7.86, 6.76, 3.06], "O105": [1.33, 9.34, 7.2], "O106": [0.72, -0.22, 9.83], "O107": [6.39, 5.84, 5.77], "Li108": [6.18, 10.42, 6.59]}}, "gap_in_hse06_ev": 5.61, "gap_in_r2scan_ev": 4.49, "levels": [{"charges": "−1/−2", "above_valence_edge_in_hse06_ev": 2.43, "below_conduction_edge_in_hse06_ev": 3.18, "above_valence_edge_in_r2scan_ev": 1.45, "notes_on_hse06": ["Here the spin changes on the atoms beside the Li, and hardly on the Li itself."]}, {"charges": "−2/−3", "above_valence_edge_in_hse06_ev": 1.57, "below_conduction_edge_in_hse06_ev": 4.04, "above_valence_edge_in_r2scan_ev": 0.82, "notes_on_hse06": ["Here the spin changes on the atoms beside the Li, and hardly on the Li itself."]}, {"charges": "−1/−3", "above_valence_edge_in_hse06_ev": 2.0, "below_conduction_edge_in_hse06_ev": 3.61, "above_valence_edge_in_r2scan_ev": 1.13}], "vertical_levels": [{"from_charge": "−2", "to_charge": "−3", "above_valence_edge_in_hse06_ev": 3.44, "below_conduction_edge_in_hse06_ev": 2.17}], "states_in_hse06": [{"charge": "−1", "unpaired_electrons": 0, "carriers": "on or beside the defect", "lowest_of_the_charges_tried_at_fermi_levels": "below 2.00 eV", "formation_energy_in_r2scan_ev": 9.09, "correction_included_in_hse06_ev": 0.43, "bonds_of_the_added_Li": "O at 1.99, O at 2.09, O at 2.09, O at 2.10 Å", "new_bonds_between_anions": ["O55–O57 at 1.45 Å"], "other_minima": [{"uncorrected_energy_over_this_in_hse06_ev": 0.4, "unpaired_electrons": 0}], "unpaired_electrons_tried_in_either_method": [0, 2], "starts": {"HSE06": 2, "r²SCAN": 28}, "largest_force_ev_per_angstrom": 0.026, "relaxed_positions_of_atoms_that_moved_over_0.15_angstrom": {"Hf15": [8.76, 9.79, 5.14], "Hf20": [6.59, 7.28, 8.44], "Hf26": [6.61, 7.45, 4.29], "Hf29": [3.85, 1.7, 6.76], "O40": [8.01, 0.53, 6.05], "O45": [4.85, 7.23, 7.4], "O46": [5.27, 1.25, 5.38], "O52": [6.78, 9.45, 4.54], "O55": [6.97, 9.09, 7.36], "O57": [6.54, 9.68, 8.62], "O85": [5.02, 1.63, 8.44], "O102": [7.94, 8.02, 9.91], "Li108": [5.94, 10.47, 6.18]}}, {"charge": "−2", "unpaired_electrons": 1, "carriers": "on or beside the defect", "formation_energy_in_r2scan_ev": 10.54, "correction_included_in_hse06_ev": 1.03, "bonds_of_the_added_Li": "O at 1.99, O at 2.02, O at 2.10, O at 2.16 Å", "atoms_with_most_spin": [{"atom": "O55", "spin": 0.66, "from_the_added_atom_angstrom": 2.1, "bonds": "Li at 2.10, Hf at 2.11, Hf at 2.21 Å"}, {"atom": "O45", "spin": 0.32, "from_the_added_atom_angstrom": 3.6, "bonds": "Hf at 2.06, Hf at 2.17, Hf at 2.24 Å"}], "other_minima": [{"uncorrected_energy_over_this_in_hse06_ev": 0.06, "unpaired_electrons": 1}], "unpaired_electrons_tried_in_either_method": [1], "starts": {"HSE06": 4, "r²SCAN": 12}, "largest_force_ev_per_angstrom": 0.029, "relaxed_positions_of_atoms_that_moved_over_0.15_angstrom": {"Hf20": [6.59, 7.49, 8.39], "Hf29": [3.84, 1.66, 6.79], "Hf30": [4.64, -0.13, 9.42], "O40": [8.08, 0.53, 6.03], "O45": [4.77, 7.09, 7.51], "O55": [6.24, 8.29, 6.47], "O57": [6.53, 9.61, 8.74], "O59": [8.3, 6.61, 7.48], "O65": [4.14, 10.6, 7.31], "O85": [5.03, 1.62, 8.45], "O102": [7.98, 7.98, 9.94], "O103": [3.2, 0.75, 10.43], "O107": [6.34, 5.75, 5.59], "Li108": [5.75, 10.3, 6.11]}}, {"charge": "−3", "unpaired_electrons": 0, "lowest_of_the_charges_tried_at_fermi_levels": "above 2.00 eV", "formation_energy_in_r2scan_ev": 11.36, "correction_included_in_hse06_ev": 1.79, "bonds_of_the_added_Li": "O at 1.90, O at 2.02, O at 2.05 Å", "unpaired_electrons_tried_in_either_method": [0], "starts": {"HSE06": 2, "r²SCAN": 11}, "largest_force_ev_per_angstrom": 0.026, "relaxed_positions_of_atoms_that_moved_over_0.15_angstrom": {"Hf20": [6.62, 7.52, 8.21], "Hf29": [3.9, 1.64, 6.74], "O42": [3.73, 9.21, 9.26], "O45": [4.73, 7.08, 7.54], "O46": [5.34, 1.41, 5.34], "O52": [6.93, 9.54, 4.29], "O55": [6.73, 8.43, 6.46], "O57": [6.49, 9.69, 8.69], "O85": [5.05, 1.6, 8.43], "O102": [7.94, 8.01, 9.86], "Li108": [6.17, 10.22, 6.77]}}]}